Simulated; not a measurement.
{"formula": "Au3Si", "space_group": "Pmmn", "property": "electric field gradients and quadrupole couplings", "method": {"name": "r²SCAN", "program": "dft", "known_error": "These runs use's own PAW data, which differ from the ground state's."}, "notes": ["The gradients are for atoms at rest. Vzz is the tensor's principal value of largest size. A coupling is the size of eQVzz/h, for the isotope's tabulated quadrupole moment Q (Stone, IAEA, INDC(NDS)-0833, 2021). A site's number counts its element's sites in the structure's order.", "Spin–orbit coupling is left out, which can move the gradients at and beside Au. In our tests it moved some heavy elements' by next to nothing, and Bi's in Bi₂Se₃ by over half."], "caution": "Some of these results are doubtful; see the notes after them.", "structure": {"origin_choice": 2, "cell": {"a": 3.388, "b": 7.177, "c": 5.803}, "sites": [["Au", "2a", 0.25, 0.25, -0.0032], ["Au", "4e", 0.25, -0.0524, 0.6904], ["Si", "2b", 0.25, 0.75, 0.3229]], "relaxed_in": "r²SCAN", "starting_structure": "a guess, made by putting other elements into a known structure and scaling its cell"}, "values": {"sites": {"Au1": {"Vzz_1e21_V_per_m2": -9.91, "asymmetry": 0.53, "Vzz_axis": "along c", "isotope": "197Au", "quadrupole_coupling_size_MHz": 131, "highest_NQR_line_MHz": 68.5}, "Au2": {"Vzz_1e21_V_per_m2": 12.4, "asymmetry": 0.68, "Vzz_axis": "along a", "isotope": "197Au", "quadrupole_coupling_size_MHz": 164, "highest_NQR_line_MHz": 87.9}, "Si": {"Vzz_1e21_V_per_m2": 1.79, "asymmetry": 0.9}}}, "ground_state": {"method": "r²SCAN", "program": "dft", "energy_above_hull_meV_per_atom": 62, "magnetic_order": "none"}, "notes_on_the_results": {"notes": ["By Löwdin's projections in the DFT code, Au1's d orbitals hold 9.62 electrons, and dxy + dx²−y² − (dxz + dyz)/2 − dz² is +0.07, with z along the axis of Vzz; Au2's d orbitals hold 9.67 electrons, and dxy + dx²−y² − (dxz + dyz)/2 − dz² is −0.04, with z along the axis of Vzz. These counts move charge from anions to cations, so they compare only between sites with like neighbours, and to about 0.03 electron. A positive imbalance makes Vzz more positive, but uneven p orbitals, which aren't counted, often outweigh it.", "The gradient at Au1 and Au2 is less sure than the known error says. Those of linear gold(I) were 11 to 38% too small, and those of square-planar gold(III) up to 1.9 mm/s off, most of all where the measured one is near zero.", "At Si, a coarser mesh of k-points may change the gradient by up to a quarter, or by 0.04 × 10²¹ V/m² where it is small.", "Where the asymmetry is near 1, Vzz's sign and axis say little.", "The remaining notes are on the crystal's structure and ground state.", "The crystal's relaxation moved far from the starting structure.", "Another structure of this formula, one from Alexandria in space group Pnma, lies 27 meV per atom below the crystal."]}, "run_times": {"this_property": ["r²SCAN single point with electric field gradients (8 atoms, 2,720 k-points): 2.6 min on 4 vCPUs (Intel Xeon).", "r²SCAN single point with electric field gradients on a coarser k-mesh as a check (8 atoms, 1,350 k-points): 79 s on 4 vCPUs (Intel Xeon).", "r²SCAN single point (8 atoms, 600 k-points): 30 s on 4 vCPUs (AMD EPYC).", "Together these used 18 vCPU-minutes."]}}